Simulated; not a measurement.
{"formula": "Ag2Cr3TaS8", "space_group": "R-3m", "property": "band gap and magnetic moments under pressure", "method": {"name": "r²SCAN, from cells of slightly less and more volume with the shape and atoms relaxed, at 0 K", "program": "dft", "known_error": "In our tests of r²SCAN on nine mostly stiff crystals without moments, the gap's dE/d ln V was on average 1.0 eV from the measured one and its dE/dP 7 meV per GPa, though a soft crystal's error per GPa can be many times that, and those tests say nothing of a magnet's slopes."}, "notes": ["The slopes leave out spin–orbit coupling, which can change them.", "The remaining notes are on the crystal's structure and ground state.", "r²SCAN can choose the wrong magnetic order, or give one to a crystal that really has none."], "caution": "The crystal's structure or ground state is in some doubt; see the notes after the results.", "values": {"gap_slope_with_pressure_meV_per_GPa": -15.4, "gap_slope_with_log_volume_eV": 1.33, "least_direct_gap_slope_with_log_volume_eV": 1.33, "log_moment_slope_with_log_volume": 0.44, "hydrostatic_bulk_modulus_GPa": 86.1}, "structure": {"cell": {"a": 7.308, "c": 17.527}, "sites": [["Ag", "6c", 0, 0, 0.3724], ["Cr", "9d", 0.5, 0, 0.5], ["Ta", "3a", 0, 0, 0], ["S", "6c", 0, 0, 0.2337], ["S", "18h", 0.151, 0.849, 0.088]], "relaxed_in": "r²SCAN", "starting_structure": "a calculated one from the Materials Project"}, "ground_state": {"method": "r²SCAN", "program": "dft", "energy_above_hull_meV_per_atom": 3, "band_gap_eV": 0.26, "band_gap_with_spin_orbit_eV": 0.24, "magnetic_order": "antiferromagnetic"}, "notes_on_the_results": {"notes": ["With 1% less and more volume (steps of 0.01 in ln V), and the shape and atoms relaxed, in the same magnetic order, the pressure changes by +0.88 and −0.84 GPa, which is a bulk modulus of 86.1 GPa. Each 1% of volume changes a by 0.33% and c by 0.33%.", "The r²SCAN gap changes by −13 meV when squeezed and by +13 meV when stretched, so dE/d ln V is 1.33 eV and dE/dP is −15.4 meV per GPa.", "The gap stays direct, so the least direct gap has nearly the same slope.", "The integral of the spin density's size, which is 0.74 μB per atom, changes by −0.44% when squeezed and by +0.44% when stretched, so d ln m/d ln V is 0.44.", "The remaining notes are on the crystal's structure and ground state.", "The ground state's band edges weren't searched for again with spin–orbit coupling, so its gap with that may be too wide.", "Calculated moments can open a gap as narrow as this crystal's in one that is really a metal, as r²SCAN's do in TaSe₂, though a real gap may also be wider."]}, "run_times": {"this_property": ["r²SCAN relaxation in a fixed cell, 5 runs (28 atoms, 108 k-points, spin-polarised): from 22 s (1 step) to 67 s (5 steps) on 16 vCPUs (AMD EPYC), summing to 3.6 min.", "r²SCAN single point with band energies, 3 runs (28 atoms, 108 k-points, spin-polarised): from 41 s (bands at 35 k-points) to 69 s (bands at 46 k-points) on 16 vCPUs (AMD EPYC), summing to 2.6 min.", "Together these used 99 vCPU-minutes."]}}